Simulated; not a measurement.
{"formula": "CeOsSi", "space_group": "P4/nmm", "property": "electric field gradients and quadrupole couplings", "method": {"name": "r²SCAN", "program": "dft", "known_error": "These runs use the DFT code's usual PAW data, as the ground state did."}, "notes": ["The gradients are for atoms at rest. Vzz is the tensor's principal value of largest size. A coupling is the size of eQVzz/h, for the isotope's tabulated quadrupole moment Q (Stone, IAEA, INDC(NDS)-0833, 2021).", "Spin–orbit coupling is left out, which can move the gradients at and beside Ce and Os. In our tests it moved some heavy elements' by next to nothing, and Bi's in Bi₂Se₃ by over half.", "We haven't compared a gradient at Os with measurement, so the known error doesn't cover it.", "The gradients are those of the magnetic state, whose order, uneven filling of the orbitals or slight distortion can give a site a gradient or an asymmetry that the structure's symmetry forbids. Where it makes a site's atoms differ, the largest is given. An NQR line leaves out the hyperfine field of that order, which would split it.", "The remaining notes are on the crystal's structure and ground state.", "A real form can lie above another if it is made at high pressure or temperature. DFT can also misrank two forms, as r²SCAN puts rutile above anatase, and hcp Co above bcc.", "r²SCAN leaves the 4f electron of trivalent Ce at the Fermi level, which can make an insulator a metal. A partly filled 4f shell has several states in r²SCAN, and a calculation can end in one that is up to 0.1 eV per atom above the lowest.", "r²SCAN can give a metal moments that are too large, or that the real one lacks, and can choose the wrong order."], "caution": "Some of these results are doubtful; see the notes after them.", "structure": {"origin_choice": 2, "cell": {"a": 4.215, "c": 6.901}, "sites": [["Ce", "2c", 0.25, 0.25, 0.3181], ["Os", "2a", 0.75, 0.25, 0], ["Si", "2c", 0.25, 0.25, 0.8224]], "relaxed_in": "r²SCAN", "starting_structure": "a measured one from the Crystallography Open Database"}, "values": {"sites": {"Ce": {"Vzz_1e21_V_per_m2": null}, "Os": {"Vzz_1e21_V_per_m2": 10.1, "asymmetry": 0.0, "Vzz_axis": "along c", "isotope": "189Os", "quadrupole_coupling_size_MHz": 210, "highest_NQR_line_MHz": 105}, "Si": {"Vzz_1e21_V_per_m2": -0.18, "asymmetry": 0.0}}}, "ground_state": {"method": "r²SCAN", "program": "dft", "energy_above_hull_meV_per_atom": 19, "magnetic_order": "antiferromagnetic", "kind_of_order_is_decided_in_this_method": false}, "notes_on_the_results": {"notes": ["In 10²¹ V/m², Vzz comes out as −5.69 (asymmetry 0.00) at Ce. That isn't given as a value, since the f shell may be partly filled, and this calculation can't be relied on for which of its orbitals are filled.", "By Löwdin's projections in the DFT code, Os's d orbitals hold 7.14 electrons, and dxy + dx²−y² − (dxz + dyz)/2 − dz² is −0.17, with z along the axis of Vzz. These counts move charge from anions to cations, so they compare only between sites with like neighbours, and to about 0.03 electron. A positive imbalance makes Vzz more positive, but uneven p orbitals, which aren't counted, often outweigh it.", "At Si, a coarser mesh of k-points may change the gradient by up to a quarter, or by 0.04 × 10²¹ V/m² where it is small.", "The remaining notes are on the crystal's structure and ground state.", "The crystal lies 19 meV per atom above another structure of this formula, one from Alexandria in space group Pnma.", "The magnetic order is undecided, since the lowest states are too close to rank with confidence."]}, "run_times": {"this_property": ["r²SCAN single point with electric field gradients (12 atoms, 726 k-points, spin-polarised): 6.1 min on 4 vCPUs (Intel Xeon).", "r²SCAN single point with electric field gradients on a coarser k-mesh as a check (12 atoms, 392 k-points, spin-polarised): 3.6 min on 4 vCPUs (Intel Xeon).", "r²SCAN single point (12 atoms, 392 k-points, spin-polarised): 38 s on 16 vCPUs (AMD EPYC).", "Together these used 49 vCPU-minutes."]}}